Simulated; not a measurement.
{"formula": "SrCa2F7", "space_group": "Cm", "property": "Bader charges", "method": {"name": "r²SCAN, with Bader's analysis of the density", "program": "our DFT code", "known_error": "In our tests on over 100 crystals, our DFT code's and VASP's mean charges of an element differed by 0.01 e in the median, and by about 0.3 e at most, in perchlorates, where our DFT code's match a calculation with all the electrons."}, "notes": ["Sites are numbered by element in the order of the structure's list, and are given only where an element's atoms differ by 0.05 e or more.", "A Bader charge is not an oxidation state: in a salt it's usually smaller, and in an alloy it also counts how the atoms share the space.", "Our own script averages the atoms' charges, and gives any maximum of the density on a bond between two like atoms of a non-metal or metalloid to those atoms.", "The remaining notes are on the crystal's structure and ground state.", "Where the moments lie on non-metals, the gap in r²SCAN can be far narrower than a hybrid functional's.", "r²SCAN can choose the wrong magnetic order, or give one to a crystal that really has none."], "caution": "The crystal's structure or ground state is in some doubt; see the notes after the results.", "values": {"mean_charges_e": {"Sr": 1.72, "Ca": 1.71, "F": -0.73}, "charges_of_unlike_sites_e": {"F1": -0.85, "F2": -0.71, "F3": -0.84, "F4": -0.36, "F5": -0.85, "F6": -0.69, "F7": -0.85}, "mean_basin_volumes_Å3": {"Sr": 15.4, "Ca": 11.6, "F": 13.5}}, "structure": {"cell": {"a": 6.791, "b": 3.982, "c": 9.895, "beta": 93.66}, "sites": [["Sr", "2a", 0, 0, 0], ["Ca", "2a", 0.2844, 0, 0.3531], ["Ca", "2a", 0.639, 0, 0.6674], ["F", "2a", 0.2982, 0, 0.588], ["F", "2a", 0.3477, 0, 0.0906], ["F", "2a", 0.6182, 0, 0.4358], ["F", "2a", 0.6483, 0, 0.1765], ["F", "2a", 0.6585, 0, 0.9021], ["F", "2a", 0.9367, 0, 0.2814], ["F", "2a", 0.9794, 0, 0.7436]], "relaxed_in": "r²SCAN", "starting_structure": "a calculated one from the Alexandria database"}, "ground_state": {"method": "r²SCAN", "program": "our DFT code", "energy_above_hull_meV_per_atom": 63, "magnetic_order": "ferromagnetic", "kind_of_order_is_decided_in_this_method": false}, "notes_on_the_results": {"notes": ["The remaining notes are on the crystal's structure and ground state.", "The magnetic order is undecided, since the lowest states are too close to rank with confidence."]}, "run_times": {"this_property": ["Our DFT code, r²SCAN single point with Bader charges (10 atoms, 288 k-points, spin-polarised): 28 s on 16 vCPUs (AMD EPYC)."]}}